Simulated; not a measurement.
{"step": "SiI3N(C(CH3)(NCH3))(CH3)* → SiI2N(C(CH3)(NCH3))(CH3)* + I*", "face": "δ-Ni₂Si(100)", "about": "Part of a network of reactions for the thermal atomic layer deposition of Ni2Si on itself. The slab was cut from the crystal at rev-vdW-DF2's lattice (a = 5.016, b = 3.715, c = 7.040 Å), and is 6.9 Å thick, with its lowest 44% of atoms held and Ni outermost. In rev-vdW-DF2 it had the lowest surface energy, by only 1 to 3%, of 57 endings of 9 low-index faces that aren't polar, each in its smallest cell, at chemical potentials midway between those of the film's equilibria with its two neighbouring solids. In rev-vdW-DF2's tests of this slab with Cl, CO and an adatom, a finer k-mesh than the energies' moved an energy of adsorption by up to 0.007 eV (0.5%), a wider cell (where the site was the same) by 0.009 eV (0.7%), and more held layers by 0.07 eV (5.0%), where the percentages are of those energies' mean size. The film is taken to be this form of the crystal, though it may grow in another, or be amorphous.", "method": "Plane-wave PAW DFT in our DFT code. rev-vdW-DF2 made the structures and vibrations, from starts that learned potentials proposed, and r²SCAN+rVV10, optB88-vdW and RPBE are single points on those structures. optB88-vdW is close kin to rev-vdW-DF2, so their agreement shows little, and RPBE has no dispersion, so it binds large fragments too weakly. A star marks what is adsorbed. Each fragment is alone in its cell on a clean face, where a film that grows is crowded and rough. Energies are electronic, with no zero-point energy unless they say so. The slab is Ni72Si36, with its lowest 48 atoms held, in a cell of 1.57 nm² by 25 Å, with a dipole correction. Its k-mesh is 2×2 shifted for structures and 2×2 shifted for energies, which are extrapolated from a Gaussian smearing of 0.2 eV. Each energy had a search for lower electronic states. rev-vdW-DF2's also tested for a magnet, and the other methods have spin only where it found one. Wavenumbers are with the slab held still, so by the reduced mass the stretch of a bond to one of its atoms is too low, by up to about half where that atom is much the lighter. Reactants and products are each at their lowest found, and apart, from runs that aren't among those timed here. For a metal complex that any cycle doses, a whole silane, H2, O2, O3 and N2O, that is only among the forms in which it lands from the gas. Free molecules and solids were relaxed in rev-vdW-DF2 too, in cells and meshes of their own, and each method has one cutoff for them and the slab. Atoms count as bonded within 1.22 times the sum of their covalent radii plus 0.1 Å, and hollows of different stacking aren't told apart.", "search": "The learned potential PET-MAD began 18 scans and 40 guesses with the bonds half made, and refined the lowest, which it also tried at 24 other places. Another learned potential climbed from 32 copies of the lowest tops. DFT tried 4 of the lowest paths, and a lower one may exist. Moves between sites and conformers are taken to be faster than the step. One calculator jumped between all these structures, which is the likely cause of any warning on its trajectory's energy.", "known_errors": ["Against 15 barriers of small molecules on Ru, Rh, Ir and NiAl, derived from measurements (three are those of functionals that match molecular beams, one of them RPBE), the mean absolute error was 0.41 eV (46% of the mean size) in rev-vdW-DF2, 0.50 (55%) in r²SCAN+rVV10, 0.35 (39%) in optB88-vdW and 0.16 (18%) in RPBE. On average rev-vdW-DF2 put the 7 from the gas 0.56 eV (77%) too low, the 5 splittings on the surface 0.29 eV (31%) too low and the 3 recombinations 0.28 eV (22%) too high. In rev-vdW-DF2, 29 differences between them of over 0.2 eV (0.87 on average) were 58% off, and 86% had the right sign. So rev-vdW-DF2 missed our pass mark (0.2 eV and 25%, with differences under 50% off and 85% right in sign). RPBE met it. Trends between faces are barely tested. No measured case had a halogen, a precursor or a large ligand, or was on Mo or a silicide.", "A random 162 steps were searched again on PET-MAD alone, about three times as hard and from another seed. In rev-vdW-DF2 its top was over 0.1 eV lower (about 14% of a typical barrier) in 24, and that much higher in 11. Only 10 of the lower ones were converged saddles that lead to the products, and those were at most 0.5 eV lower.", "As a test of the program alone, VASP made r²SCAN+rVV10 single points on the same structures for 1099 steps of smaller fragments without spin. Its barriers differed from our DFT code's by a mean 0.004 eV (0.6% of their mean size), and by at most 0.03."], "outcome": "The top is a saddle that was converged on DFT's forces, with a negative curvature along its mode. DFT relaxations from its two sides gave the structures before and after it. Those could stop at 0.05 eV/Å, so either may be a shelf and no true minimum.", "top_above_the_reactants_eV": {"rev-vdW-DF2": 0.16, "r²SCAN+rVV10": 0.22, "optB88-vdW": 0.18, "RPBE": 0.24, "range": "0.08 eV, 40% of their mean size (0.06 eV without RPBE)"}, "top_above_the_free_molecule_eV": {"rev-vdW-DF2": -1.85, "r²SCAN+rVV10": -2.0, "optB88-vdW": -1.95, "RPBE": 0.07, "range": "2.07 eV, 141% of their mean size (0.15 eV without RPBE)", "signs": "differ, but only by RPBE's"}, "reaction_energy_eV": {"rev-vdW-DF2": -2.13, "r²SCAN+rVV10": -2.33, "optB88-vdW": -1.95, "RPBE": -1.79, "range": "0.54 eV, 26% of their mean size (0.38 eV without RPBE)", "signs": "agree"}, "rates": {"about": "By transition-state theory, at kT/h over the highest in free energy of the top and the two sides, with no tunnelling, diffusion or count of equivalent paths. Where two fragments meet, a constant is per site, and is to be multiplied by both coverages. The adsorbate's atoms vibrate harmonically on a rigid slab, with imaginary modes and those under 50 cm⁻¹ raised to that, which understates the entropy of what is loosely bound.", "°C": [200, 300, 400], "forward": {"rev-vdW-DF2_zero_point_change_to_the_top_eV": -0.01, "rev-vdW-DF2_prefactor_over_the_top_at_300_°C_per_s": "3.4e+12", "log10_rate_constant_per_s": {"rev-vdW-DF2": [11.0, 11.3, 11.5], "r²SCAN+rVV10": [10.3, 10.7, 11.0], "optB88-vdW": [10.7, 11.1, 11.3], "RPBE": [10.1, 10.5, 10.9], "range": [0.9, 0.8, 0.6], "range_without_RPBE": [0.7, 0.6, 0.5]}}, "backward": {"rev-vdW-DF2_zero_point_change_to_the_top_eV": -0.01, "rev-vdW-DF2_prefactor_over_the_top_at_300_°C_per_s": "5.6e+12", "log10_rate_constant_per_s": {"rev-vdW-DF2": [-11.4, -7.2, -4.2], "r²SCAN+rVV10": [-14.3, -9.5, -6.2], "optB88-vdW": [-9.8, -5.8, -3.1], "RPBE": [-8.7, -4.9, -2.3], "range": [5.6, 4.6, 3.9], "range_without_RPBE": [4.5, 3.7, 3.1]}}, "from_the_gas": {"about": "Of an ideal gas that is trapped at every collision, and then either leaves or takes this step, on 15 sites a nm².", "collisions_per_site_and_s_at_10_Pa": [3600.0, 3300.0, 3000.0], "log10_chance_per_collision": {"rev-vdW-DF2": [0.0, 0.0, 0.0], "r²SCAN+rVV10": [0.0, 0.0, 0.0], "optB88-vdW": [0.0, 0.0, 0.0], "RPBE": [-9.2, -8.9, -8.6], "range": [9.2, 8.9, 8.6], "range_without_RPBE": [0.0, 0.0, 0.0]}}}, "in_rev-vdW-DF2": {"apart": {"SiI3N(C(CH3)(NCH3))(CH3)*": "N to 1 Ni; I to 1 Ni (×2)", "SiI2N(C(CH3)(NCH3))(CH3)*": "N to 1 Ni (×2); Si to 2 Ni; I to 2 Ni", "I*": "I to 2 Ni"}, "along_the_path": {"before": {"eV_against_the_top_on_the_structures_mesh": -0.04, "parting_Si16–I18_Å": 2.53, "bonded": "N to 1 Ni; I to 1 Ni (×2)"}, "top": {"eV_against_the_top_on_the_structures_mesh": 0.0, "parting_Si16–I18_Å": 2.66, "bonded": "N to 1 Ni; I to 1 Ni (×2)"}, "after": {"eV_against_the_top_on_the_structures_mesh": -0.34, "parting_Si16–I18_Å": 3.9, "bonded": "N to 1 Ni; I to 2 Ni (×2)"}}, "at_the_top": {"bonds_to_the_slab_Å": {"N5–Ni(s)": [1.99], "I17–Ni(s)": [2.58], "I18–Ni(s)": [2.54]}, "own_bonds_Å": {"C1–N5": 1.47, "N5–C6": 1.31, "C6–C7": 1.5, "C6–N11": 1.38, "N11–C12": 1.47, "N11–Si16": 1.78, "Si16–I17": 2.59, "Si16–I18": 2.66, "Si16–I19": 2.52}, "bader_charge_e": -0.06, "bader_charges_e": {"C1": 0.31, "N5": -1.1, "C6": 1.0, "C7": 0.01, "N11": -1.45, "C12": 0.29, "Si16": 1.47, "I17": -0.24, "I18": -0.2, "I19": -0.4}, "work_function_eV": {"clean": 4.96, "with_it": 4.28}, "d_band_centre_of_the_bonded_atoms_when_clean_eV": -1.44, "largest_move_of_a_slab_atom_Å": 0.41, "wavenumbers_cm-1": "26i 15 26 29 46 56 65 69 94 96 98 120 133 148 176 205 218 227 242 272 326 357 369 394 432 484 571 679 843 945 995 1035 1048 1073 1084 1118 1159 1298 1352 1380 1394 1398 1414 1417 1433 1438 1449 1523 2890 2910 2945 2968 2971 3004 3015 3035 3036", "structure_Å": "C1 0.00 0.00 2.52; H2 0.90 0.48 2.08; H3 0.04 0.11 3.61; H4 -0.88 0.55 2.15; N5 -0.12 -1.41 2.11; C6 0.55 -2.28 2.83; C7 1.65 -1.84 3.76; H8 2.30 -1.10 3.28; H9 1.22 -1.39 4.67; H10 2.26 -2.69 4.10; N11 0.23 -3.62 2.82; C12 -1.17 -4.02 2.54; H13 -1.79 -3.12 2.51; H14 -1.52 -4.69 3.34; H15 -1.27 -4.54 1.58; Si16 1.34 -4.93 3.29; I17 0.46 -7.15 2.27; I18 3.71 -4.55 2.15; I19 1.18 -5.23 5.79; Ni(s) -0.47 -1.56 0.16; Ni(s) 0.28 -7.31 -0.29; Ni(s) 2.72 -3.59 0.01"}}, "notes": ["SiI3N(C(CH3)(NCH3))(CH3)* is taken as it lands from the gas, with no full bond from its Si to the slab. A form with one may be much lower, and may be the one in which it lands on another face.", "Whatever has over nine atoms other than H is in a wider cell than the rest. Each energy is taken against its own cell's clean slab."], "run_times": ["a search for a fragment's poses with the learned potential PET-MAD (127 atoms): 2,320 s on 16 vCPUs (Intel Xeon).", "a search for a step's saddles with the learned potential PET-MAD (127 atoms): 2,499 s on 16 vCPUs (Intel Xeon).", "rev-vdW-DF2 search for a saddle and its ends in our DFT code, with the learned potential PET-MAD choosing the steps, 2 runs (127 atoms): 1,168 to 1,977 s each on 16 vCPUs (AMD EPYC, Intel Xeon).", "rev-vdW-DF2 relaxation of a slab in our DFT code (108 atoms): 70 s on 16 vCPUs (AMD EPYC).", "rev-vdW-DF2 single point on a slab in our DFT code, with a search for lower electronic states, 3 runs (108 to 127 atoms): 65 to 739 s each on 16 vCPUs (AMD EPYC).", "r²SCAN+rVV10 single point on a slab in our DFT code, with a search for lower electronic states, 2 runs (108 to 127 atoms): 272 to 387 s each on 16 vCPUs (AMD EPYC, Intel Xeon).", "optB88-vdW single point on a slab in our DFT code, with a search for lower electronic states, 2 runs (108 to 127 atoms): 66 to 76 s each on 16 vCPUs (AMD EPYC).", "RPBE single point on a slab in our DFT code, with a search for lower electronic states, 2 runs (108 to 127 atoms): 70 to 176 s each on 16 vCPUs (AMD EPYC, Intel Xeon).", "searches for saddles and their ends with a learned potential, and not DFT (127 atoms): 26 s on one shared H100.", "rev-vdW-DF2 force constants of an adsorbate by finite differences in our DFT code, 4 runs (127 atoms): 1,354 to 3,154 s each on 16 vCPUs (AMD EPYC, Intel Xeon)."]}